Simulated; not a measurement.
{"property": "binding energies and charge levels of a defect pair", "host": "crystalline InGaZnO₄, with Ga and Zn ordered in rows", "formula": "InGaZnO4", "space_group": "P2/m", "defect": "N on a site of O next to Zn on a site of Ga", "symbol": "N_O–Zn_Ga", "method": "The defects' values and the gaps are calculated by DFT, and not measured. The main ones are the hybrid HSE06's, with PBE0's and r²SCAN's beside them where those were obtained. The program is the DFT code, a plane-wave PAW code, at 420 eV, with one mean-value k-point in each supercell. In every functional the cell is held at r²SCAN's lattice, and the host's sites and the distances between them are r²SCAN's. At each charge r²SCAN relaxed many starts in the small cell (sites, bonds made or broken, spins and random moves), and the best of those in the main cell. HSE06 then relaxed the best few at the charges that might be stable, with further starts where a carrier might settle on one atom. PBE0, whose gap is wider, relaxed HSE06's lowest states again. Charged cells have Kumagai and Oba's correction (Phys. Rev. B 89, 195205), by our own code, with the static permittivity. Band edges are the perfect crystal's in the same functional, a hybrid's from a coarse mesh plus r²SCAN's change to a fine one, and they aren't shifted to the measured gap. As a check of the size, r²SCAN's lowest structures were relaxed again in the large cell. There is no spin–orbit coupling, dispersion term or vibrational energy. Each run's spin is collinear and fixed. Open shells with no net spin were tried only on dangling bonds in a covalent crystal, or where some moments had turned over by themselves. Holes on separate anions were mostly tried only with parallel spins, so their net spin is undecided.", "known_error": "Against 60 measured levels of pairs, most of them in Si and none a deep one in an oxide, this method's HSE06 missed by 0.09 eV on average and by at most 0.42, so close levels or spins may be in the wrong order, and 14 of the 60 came out metastable or at or beyond a band's edge. Against 18 measured binding energies HSE06 missed by 0.21 eV on average and by at most 0.74, nearly always binding too strongly. Other functionals' values weren't checked against measurements. Levels in wide-gap oxides and nitrides are probably less sure, since they move with the share of exact exchange. The large cell moved about 95% of r²SCAN's levels and bindings by 0.09 eV or less, though it tends to move a layered host's further. Searching 61 defects again, with three times the random moves, found a lower state in HSE06 for 5 of them, by 0.2 to 0.5 eV, and at 7 of 183 stable charges.", "definitions": "The two parts are nearest neighbours of their kinds of site, and an interstitial lies beside its partner or on an atom beside it. A binding energy is the separate parts' energy less the pair's, so it's positive where they attract. At a fixed charge the parts share it in the cheapest way that their counted states allow, which may leave a hole (h⁺) or an electron (e⁻) to the crystal. At a given Fermi level each has its own stable charge, and electrons come and go at that level. A neutral defect is the lowest of its neutral state and its charged ones with their carriers given to the crystal, at the band's edge or self-trapped. Each charge has the lowest sites, shape and spin that were found for it, so a level may join states on unlike sites. Levels are thermodynamic. Stable charges, structures and unlabelled values are HSE06's. A level at or just beyond an edge is of a localised state, and may lie inside the real gap, above all where HSE06's is too narrow. Another functional's values are for the same charges, from its own valence band, and may lie outside its own gap. They're left out where no such state was obtained in it, or its lowest isn't counted. A state isn't counted if a carrier has over 30% of its weight spread on the far half of the atoms, so shallow, hydrogen-like levels are missing, and such a donor or acceptor shows as charged across the gap. Nor is one in which the host breaks down at an extreme charge, by joining its anions with more holes than the parts bring or by further atoms leaving their sites, though most that have a milder charge's shape do count, as do most pairs with v_O at +2. Such states weren't searched in full. A state's energy is its cell's less the perfect cell's, with its electrons exchanged at the valence band's top and no reservoir for its atoms. Its nearest atoms are in Å from its middle. An atom's moment is the spin in its share of the cell, which can be a neighbour's dangling bond's. A small v is a vacancy.", "notes_with_values_in_HSE06_unless_they_name_another_method": ["Some of these results are doubtful; see the notes after them."], "band_gap_eV": {"HSE06": 2.98, "PBE0": 3.68, "r2SCAN": 1.78}, "binding_energies": {"at_fixed_charge": [{"reaction": "N_O(+4) + Zn_Ga(0) → N_O–Zn_Ga(+4)", "binding_eV": {"HSE06": 1.7, "PBE0": 1.7, "r2SCAN": 1.21, "r2SCAN_in_the_large_cell": 1.3}}, {"reaction": "N_O(+4) + Zn_Ga(-1) → N_O–Zn_Ga(+3)", "binding_eV": {"HSE06": 1.73, "PBE0": 1.74, "r2SCAN": 1.72, "r2SCAN_in_the_large_cell": 1.78}}, {"reaction": "N_O(+3) + Zn_Ga(-1) → N_O–Zn_Ga(+2)", "binding_eV": {"HSE06": 1.78, "PBE0": 1.78, "r2SCAN": 1.77, "r2SCAN_in_the_large_cell": 1.9}}, {"reaction": "N_O(0) + Zn_Ga(-1) → N_O–Zn_Ga(-1)", "binding_eV": {"HSE06": -0.15, "PBE0": -0.15, "r2SCAN": -0.13, "r2SCAN_in_the_large_cell": -0.13}}, {"reaction": "N_O(-1) + Zn_Ga(-1) → N_O–Zn_Ga(-2)", "binding_eV": {"HSE06": -0.65, "PBE0": -0.65, "r2SCAN": -0.62, "r2SCAN_in_the_large_cell": -0.62}}], "by_fermi_level_in_HSE06": [{"fermi_level": "the valence band's top", "reaction": "N_O(+5) + Zn_Ga(+1) + 2 e⁻ → N_O–Zn_Ga(+4)", "binding_eV": {"HSE06": 1.46}}, {"fermi_level": "mid-gap", "reaction": "N_O(0) + Zn_Ga(-1) → N_O–Zn_Ga(+2) + 3 e⁻", "binding_eV": {"HSE06": 0.02}}, {"fermi_level": "the conduction band's bottom", "reaction": "N_O(-1) + Zn_Ga(-1) → N_O–Zn_Ga(-2)", "binding_eV": {"HSE06": -0.65}}], "between_neutral_defects_in_HSE06": {"binding_eV": {"HSE06": 0.45}, "with_their_carriers_in_the_crystal": []}, "further_apart_in_r2SCAN": {"charge": -2, "about": "Some pairings beyond nearest neighbours, on the nearest pair's kinds of site, each relaxed once at its spin, with no search. A negative energy means that it's bound more strongly.", "pairings": [{"sites_apart_Å": 3.94, "energy_above_the_nearest_pair_eV": {"r2SCAN": -0.16}}, {"sites_apart_Å": 4.09, "energy_above_the_nearest_pair_eV": {"r2SCAN": -0.21}}, {"sites_apart_Å": 4.09, "energy_above_the_nearest_pair_eV": {"r2SCAN": -0.2}}, {"sites_apart_Å": 5.03, "energy_above_the_nearest_pair_eV": {"r2SCAN": -0.4}}]}}, "stable_charges_in_HSE06": [4, 3, 2, -1, -2], "charge_transition_levels": [{"transition": "(+4/+3)", "above_valence_band_eV": {"HSE06": 0.58, "PBE0": 0.96, "r2SCAN": -0.31, "r2SCAN_in_the_large_cell": -0.27}, "below_conduction_band_in_HSE06_eV": 2.4}, {"transition": "(+3/+2)", "above_valence_band_eV": {"HSE06": 1.42, "PBE0": 1.8, "r2SCAN": 0.19, "r2SCAN_in_the_large_cell": 0.06}, "below_conduction_band_in_HSE06_eV": 1.56}, {"transition": "(+2/-1)", "above_valence_band_eV": {"HSE06": 1.55, "PBE0": 1.93, "r2SCAN": 0.54, "r2SCAN_in_the_large_cell": 0.52}, "below_conduction_band_in_HSE06_eV": 1.43}, {"transition": "(-1/-2)", "above_valence_band_eV": {"HSE06": 2.62, "PBE0": 3.01, "r2SCAN": 1.77, "r2SCAN_in_the_large_cell": 1.77}, "below_conduction_band_in_HSE06_eV": 0.37}], "levels_of_metastable_charges_between": [{"transition": "(+2/+1)", "above_valence_band_eV": {"HSE06": 1.61, "r2SCAN": 0.73}, "below_conduction_band_in_HSE06_eV": 1.37}, {"transition": "(+1/0)", "above_valence_band_eV": {"HSE06": 1.83, "r2SCAN": 0.34}, "below_conduction_band_in_HSE06_eV": 1.16}, {"transition": "(0/-1)", "above_valence_band_eV": {"HSE06": 1.21, "r2SCAN": 0.57}, "below_conduction_band_in_HSE06_eV": 1.77}], "parts_alone": {"N_O": {"stable_charges_in_HSE06": [5, 4, 0, -1], "charge_transition_levels": [{"transition": "(+5/+4)", "above_valence_band_eV": {"HSE06": 0.19, "PBE0": 0.57, "r2SCAN": -0.74, "r2SCAN_in_the_large_cell": -0.77}, "below_conduction_band_in_HSE06_eV": 2.79}, {"transition": "(+4/0)", "above_valence_band_eV": {"HSE06": 1.05, "PBE0": 1.43, "r2SCAN": -0.01, "r2SCAN_in_the_large_cell": -0.07}, "below_conduction_band_in_HSE06_eV": 1.94}, {"transition": "(0/-1)", "above_valence_band_eV": {"HSE06": 2.12, "PBE0": 2.51, "r2SCAN": 1.29, "r2SCAN_in_the_large_cell": 1.28}, "below_conduction_band_in_HSE06_eV": 0.86}], "levels_of_metastable_charges_between": [{"transition": "(+4/+3)", "above_valence_band_eV": {"HSE06": 1.47, "PBE0": 1.85, "r2SCAN": 0.23, "r2SCAN_in_the_large_cell": 0.19}, "below_conduction_band_in_HSE06_eV": 1.51}, {"transition": "(+3/+2)", "above_valence_band_eV": {"HSE06": 1.02, "PBE0": 1.41, "r2SCAN": 0.13, "r2SCAN_in_the_large_cell": -0.02}, "below_conduction_band_in_HSE06_eV": 1.96}, {"transition": "(+2/+1)", "above_valence_band_eV": {"HSE06": 1.25}, "below_conduction_band_in_HSE06_eV": 1.73}, {"transition": "(+1/0)", "above_valence_band_eV": {"HSE06": 0.44}, "below_conduction_band_in_HSE06_eV": 2.54}]}, "Zn_Ga": {"stable_charges_in_HSE06": [1, 0, -1], "charge_transition_levels": [{"transition": "(+1/0)", "above_valence_band_eV": {"HSE06": 0.05, "PBE0": 0.43, "r2SCAN": -0.11}, "below_conduction_band_in_HSE06_eV": 2.93}, {"transition": "(0/-1)", "above_valence_band_eV": {"HSE06": 0.61, "PBE0": 1.0, "r2SCAN": 0.21, "r2SCAN_in_the_large_cell": 0.2}, "below_conduction_band_in_HSE06_eV": 2.37}]}}, "states": [{"method": "HSE06", "charge": 4, "stable_for_fermi_levels_eV": [0.0, 0.58], "net_spin_μB": 0, "structure": "One O lies between the sites, with 1 N at 1.23 Å, 2 O at 2.09 to 2.70 Å, 1 Zn at 2.11 Å and 1 In at 2.70 Å. One Zn lies 0.45 Å from a 5-fold site of Ga, with 4 O at 1.87 to 2.11 Å. One N lies between the sites, with 2 O at 1.23 to 1.24 Å and 1 Zn at 2.07 Å. A 4-fold site of O is empty, 1.30 Å from the O, 2.26 Å from the Zn and 2.44 Å from the N. A 4-fold site of O is empty, 1.74 Å from the O, 2.19 Å from the Zn and 1.57 Å from the N. The two empty sites are 2.91 Å apart. Of the host's other atoms, these have drawn together: Zn–O from 2.34 to 1.94 Å and In–O from 3.38 to 2.22 Å.", "energy_eV": {"HSE06": 647.299}, "of_which_Kumagai_Oba_correction_eV": 1.908, "nearest_atoms": ["O 0.13 0.05 0.53", "Zn -1.02 -0.80 -1.02", "N 0.71 1.11 0.30", "O 1.08 1.75 1.30", "O -0.72 -2.64 -0.90", "O -2.44 0.40 -0.91", "O -0.62 -0.57 -2.93", "Zn 0.95 2.59 -1.14", "Zn 2.84 -0.79 -0.46", "Ga 0.91 0.30 -3.47", "In -2.51 0.38 2.53", "O 2.40 -0.59 -2.78", "In -0.74 -2.77 2.52", "In 1.12 0.24 3.03", "O 2.58 -0.60 1.46", "O 0.83 2.14 -3.02", "O -0.72 1.23 3.26", "O -0.80 3.17 -0.84", "O -2.29 -1.57 3.39", "O 0.88 -1.76 3.37", "Zn -0.75 -2.60 -3.31", "Zn -2.43 0.33 -3.34"], "next_state_found": {"method": "HSE06", "higher_by_eV": {"HSE06": 0.05}, "net_spin_μB": 0, "structure": "One Zn lies 0.43 Å from a 5-fold site of Ga, with 4 O at 1.85 to 2.16 Å. One N lies between the sites, with 2 O at 1.23 to 1.25 Å and 1 In at 2.42 Å. A 4-fold site of O is empty, 2.27 Å from the Zn and 1.95 Å from the N. Those two atoms are 2.84 Å apart. Of the host's other atoms, these have drawn together: In–O from 3.38 to 2.21 Å."}}, {"method": "HSE06", "charge": 3, "stable_for_fermi_levels_eV": [0.58, 1.42], "net_spin_μB": 1, "structure": "One N lies between the sites, with 2 O at 1.33 to 1.35 Å and 1 In at 2.28 Å. One Zn lies 0.31 Å from a 5-fold site of Ga, with 4 O at 1.89 to 2.07 Å. A 4-fold site of O is empty, 1.88 Å from the N and 2.23 Å from the Zn. Those two atoms are 2.74 Å apart. Of the host's other atoms, these have drawn together: In–O from 3.38 to 2.26 Å. Its largest moments, in μB, are 0.62 on N, 0.18 on O and 0.12 on O.", "energy_eV": {"HSE06": 647.879}, "of_which_Kumagai_Oba_correction_eV": 1.006, "nearest_atoms": ["N 0.80 0.99 0.53", "Zn -0.46 -0.52 -1.38", "O 1.15 2.26 0.71", "O 1.14 0.61 -0.71", "O -0.31 -2.39 -1.20", "O -2.01 0.55 -1.24", "O -0.24 -0.40 -3.35", "In 1.48 0.39 2.62", "In -2.11 0.57 2.12", "In -0.36 -2.60 2.13", "Zn 1.34 2.63 -1.35", "O 2.98 -0.46 1.14", "O -0.35 1.41 2.94", "O -1.90 -1.38 3.01", "O 1.24 -1.61 3.01", "Zn -2.04 0.47 -3.71", "Zn -0.37 -2.40 -3.70", "Zn 3.02 -0.50 -0.84"], "next_state_found": {"method": "HSE06", "higher_by_eV": {"HSE06": 0.07}, "net_spin_μB": 1, "structure": "One Zn lies on a 5-fold site of Ga, with 4 O at 1.88 to 2.08 Å. One N lies between the sites, with 2 O at 1.33 to 1.34 Å and 1 In at 2.26 Å. A 4-fold site of O is empty, 2.21 Å from the Zn and 1.91 Å from the N. Those two atoms are 2.75 Å apart. Of the host's other atoms, these have drawn together: In–O from 3.38 to 2.26 Å. Its largest moments, in μB, are 0.62 on N, 0.18 on O and 0.12 on O."}}, {"method": "HSE06", "charge": 2, "stable_for_fermi_levels_eV": [1.42, 1.55], "net_spin_μB": 2, "structure": "One O lies between the sites, with 1 N at 1.24 Å, 1 Zn at 2.18 Å, 1 In at 2.36 Å and 2 O at 2.77 to 2.78 Å. One Zn lies 0.62 Å from a 5-fold site of Ga, with 4 O at 1.86 to 2.18 Å and 1 N at 2.25 Å. One N lies 0.69 Å from a 4-fold site of O, with 1 O at 1.24 Å and 3 Zn at 2.19 to 2.25 Å. A 4-fold site of O is empty, 1.06 Å from the O, 2.38 Å from the Zn and 2.28 Å from the N. Its largest moments, in μB, are 1.14 on N and 0.60 on O.", "energy_eV": {"HSE06": 649.301}, "of_which_Kumagai_Oba_correction_eV": 0.479, "nearest_atoms": ["O -0.31 -0.18 -0.52", "Zn 0.85 0.49 1.20", "N -0.98 -0.57 0.45", "O 0.45 2.31 1.02", "O 2.22 -0.76 1.04", "O 0.38 0.22 3.09", "Zn -2.97 0.32 0.64", "Zn -1.22 -2.74 0.66", "In -1.40 -0.80 -2.52", "In 2.22 -0.78 -2.43", "In 0.44 2.33 -2.45", "O -1.31 -2.64 -1.32", "O -2.94 0.20 -1.33", "O 0.44 -1.58 -3.20", "O -1.15 1.18 -3.21", "Zn 0.47 2.24 3.41", "Zn 2.18 -0.72 3.41", "O 2.03 1.17 -3.32"], "next_state_found": {"method": "HSE06", "higher_by_eV": {"HSE06": 0.09}, "net_spin_μB": 2, "structure": "One N lies between the sites, with 1 O at 1.25 Å, 1 Zn at 2.09 Å and 1 In at 2.40 Å. One Zn lies 0.61 Å from a 5-fold site of Ga, with 4 O at 1.87 to 2.38 Å and 1 N at 2.09 Å. A 4-fold site of O is empty, 1.23 Å from the N and 2.33 Å from the Zn. Those two atoms are 2.09 Å apart. Its largest moments, in μB, are 1.24 on N and 0.53 on O."}}, {"method": "HSE06", "charge": 1, "stable_for_fermi_levels_eV": null, "net_spin_μB": 1, "structure": "One N lies 0.82 Å from a 4-fold site of O, with 1 O at 1.34 Å, 1 Ga at 1.88 Å and 2 Zn at 2.18 to 2.20 Å. One Zn lies on a 5-fold site of Ga, with 4 O at 1.91 to 2.01 Å. Those two atoms are 3.16 Å apart. Of the host's other atoms, these have drawn apart: O–In from 2.21 to 3.02 Å. Its largest moments, in μB, are 0.53 on N and 0.34 on O.", "energy_eV": {"HSE06": 650.915}, "of_which_Kumagai_Oba_correction_eV": 0.091}, {"method": "HSE06", "charge": 0, "stable_for_fermi_levels_eV": null, "net_spin_μB": 2, "structure": "One N lies on a 4-fold site of O, with 1 Ga at 1.96 Å and 2 Zn at 2.04 to 2.05 Å. One Zn lies on a 5-fold site of Ga, with 4 O at 1.94 to 2.00 Å. Those two atoms are 2.57 Å apart. Its largest moments, in μB, are 1.48 on N.", "energy_eV": {"HSE06": 652.741}, "of_which_Kumagai_Oba_correction_eV": 0}, {"method": "HSE06", "charge": -1, "stable_for_fermi_levels_eV": [1.55, 2.62], "net_spin_μB": 1, "structure": "One Zn lies on a 5-fold site of Ga, with 1 N at 1.97 Å and 4 O at 1.99 to 2.39 Å. One N lies on a 4-fold site of O, with 1 Ga at 1.88 Å and 3 Zn at 1.94 to 2.41 Å. Those two atoms are 1.97 Å apart. Its largest moments, in μB, are 0.82 on N.", "energy_eV": {"HSE06": 653.954}, "of_which_Kumagai_Oba_correction_eV": 0.159, "nearest_atoms": ["Zn 0.84 -0.51 0.10", "N -0.84 0.51 -0.10", "Ga -0.82 2.38 0.10", "Zn -2.48 -0.51 0.13", "O 2.52 0.45 -0.33", "O 0.89 -2.48 -0.22", "O 0.83 -0.51 2.14", "O 0.85 -0.47 -2.29", "Zn -0.84 0.42 -2.51", "O -0.79 2.36 -2.13", "O -0.81 2.37 2.05", "O -2.46 -0.50 2.14", "O -2.57 -0.56 -2.27"], "next_state_found": {"method": "HSE06", "higher_by_eV": {"HSE06": 0.04}, "net_spin_μB": 1, "structure": "One N lies on a 4-fold site of O, with 1 Ga at 1.88 Å and 2 Zn at 1.94 Å. One Zn lies on a 5-fold site of Ga, with 4 O at 1.97 to 1.99 Å and 1 N at 2.50 Å. Those two atoms are 2.50 Å apart. Its largest moments, in μB, are 0.83 on N."}}, {"method": "HSE06", "charge": -2, "stable_for_fermi_levels_eV": [2.62, 2.98], "net_spin_μB": 0, "structure": "One N lies on a 4-fold site of O, with 1 Zn at 1.94 Å and 3 In at 2.10 to 2.12 Å. One Zn lies on a 5-fold site of Ga, with 1 N at 1.94 Å and 4 O at 2.02 to 2.45 Å. Those two atoms are 1.94 Å apart.", "energy_eV": {"HSE06": 656.572}, "of_which_Kumagai_Oba_correction_eV": 0.574, "nearest_atoms": ["N 0.01 0.00 -0.97", "Zn -0.01 0.00 0.97", "O -1.70 -0.97 1.50", "O -0.06 2.01 1.40", "O 1.72 -1.04 1.39", "In 0.00 1.85 -1.96", "In 1.61 -0.93 -1.97", "In -1.61 -0.93 -1.97", "O -0.04 -0.02 3.42", "O 0.01 -1.99 -3.07", "O -1.71 1.00 -3.07", "O 1.73 1.00 -3.18"], "next_state_found": {"method": "HSE06", "higher_by_eV": {"HSE06": 0.16}, "net_spin_μB": 0, "structure": "One N lies on a 4-fold site of O, with 1 Ga at 1.91 Å and 3 Zn at 1.91 Å. One Zn lies on a 5-fold site of Ga, with 1 N at 1.91 Å and 3 O at 1.99 to 2.03 Å. Those two atoms are 1.91 Å apart. Of the host's other atoms, these have drawn together: In–O from 3.38 to 2.48 Å."}}], "search": {"charges_tried": [-4, -3, -2, -1, 0, 1, 2, 3, 4, 5, 6], "r2SCAN_relaxations_in_the_small_cell": 586, "r2SCAN_relaxations_in_the_main_cell": 61, "HSE06_relaxations": 47}, "host_crystal": {"lattice": "relaxed in r²SCAN", "primitive_cell_Å": ["6.6339 0.0247 0.0277", "-1.6478 2.8541 0.0000", "1.6985 0.9806 8.6079"], "atoms_Å": ["Ga 1.6543 2.8578 0.0470", "In 1.6927 2.8800 5.5759", "Ga 0.0327 1.9216 2.4968", "O 1.6350 2.8467 2.2002", "O 0.0520 1.9327 0.3436", "O 6.6606 1.9428 4.4664", "O 5.0066 0.9878 6.7130", "Zn 1.6929 0.9774 8.5639", "In 5.0097 2.8923 5.5897", "Zn 3.3403 1.9285 2.5878", "O 5.0529 2.9173 2.3209", "O 3.2680 1.8868 0.2505", "O 3.3670 1.9440 4.5695", "O 1.6662 0.9620 6.5822"], "static_permittivity_in_r2SCAN_xx_yy_zz": [9.2, 9.1, 17.2], "supercells": {"small": {"atoms": 84, "nearest_image_Å": 9.9}, "main": {"atoms": 168, "nearest_image_Å": 13.2, "matrix": [[-2, -3, 1], [0, 3, -1], [-1, -3, -1]], "k_point": [0.147, 0.187, -0.292]}, "large": {"atoms": 336, "nearest_image_Å": 17.3}}}, "notes_on_the_results": {"notes_with_values_in_HSE06_unless_they_name_another_method": ["N_O–Zn_Ga(+4) has more of the host's atoms off their sites than at -2, so its further carriers may be held by the rearranged host as much as by the defect.", "N_O–Zn_Ga(+4) fits a point charge poorly, so its correction may be off by 0.3 eV, by a rough estimate.", "N_O–Zn_Ga(+3) fits a point charge poorly, so its correction may be off by 0.2 eV, by a rough estimate.", "N_O–Zn_Ga(+2) has more of the host's atoms off their sites than at -2, so its further carriers may be held by the rearranged host as much as by the defect.", "N_O(+5) moves, in r²SCAN, by +0.27 eV in the large cell, so its energy isn't converged with the size.", "N_O(+5) has a charge correction of 3.1 eV, so its energy is less sure.", "N_O(+5) fits a point charge poorly, so its correction may be off by 0.3 eV, by a rough estimate.", "N_O(+4) moves, in r²SCAN, by +0.24 eV in the large cell, so its energy isn't converged with the size.", "N_O(+4) fits a point charge poorly, so its correction may be off by 0.2 eV, by a rough estimate.", "N_O(+3) has another spin within 0.1 eV, so its spin is undecided.", "N_O(+3) has more of the host's atoms off their sites than at -1, so its further carriers may be held by the rearranged host as much as by the defect.", "N_O(+3) fits a point charge poorly, so its correction may be off by 0.2 eV, by a rough estimate."]}, "run_times": ["search of many r²SCAN relaxations, four at a time, in the small cell, 13 runs (84 atoms): 713 to 2,629 s each on 16 vCPUs (AMD EPYC, Intel Xeon).", "r²SCAN relaxation, in the main cell, 67 runs: 56 to 421 s each on 8 vCPUs (AMD EPYC, Intel Xeon).", "HSE06 band edges, in the primitive cell (14 atoms): 20 s on 32 vCPUs (AMD EPYC).", "r²SCAN band edges, in the primitive cell, 2 runs (14 atoms): 8 to 75 s each on 32 vCPUs (AMD EPYC).", "HSE06 relaxation, in the main cell, 48 runs: 7 to 30 s each on one H100.", "r²SCAN relaxation, in the large cell: 64 s on 32 vCPUs (AMD EPYC).", "r²SCAN relaxation, in the large cell, 5 runs: 7 to 11 s each on one H100.", "PBE0 relaxation, in the main cell, 6 runs: 7 to 10 s each on one H100.", "PBE0 band edges, in the primitive cell (14 atoms): 19 s on 32 vCPUs (AMD EPYC)."]}